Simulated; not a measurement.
{"formula": "ZrNF", "space_group": "R-3m", "property": "band gap under pressure", "method": {"name": "r²SCAN, from cells of slightly less and more volume with the shape and atoms relaxed, at 0 K", "program": "dft", "known_error": "In our tests of r²SCAN on nine mostly stiff crystals without moments, the gap's dE/d ln V was on average 1.0 eV from the measured one and its dE/dP 7 meV per GPa, though a soft crystal's error per GPa can be many times that."}, "notes": ["The remaining notes are on the crystal's structure and ground state.", "The gap in r²SCAN is typically 20 to 30% too narrow, by our tests."], "caution": "Some of these results are doubtful; see the notes after them.", "structure": {"cell": {"a": 3.651, "c": 18.371}, "sites": [["Zr", "6c", 0, 0, 0.2362], ["N", "6c", 0, 0, 0.1199], ["F", "6c", 0, 0, 0.3673]], "relaxed_in": "r²SCAN", "starting_structure": "a calculated one from the Alexandria database"}, "values": {"gap_slope_with_pressure_meV_per_GPa": 3.8, "gap_slope_with_log_volume_eV": -0.7, "least_direct_gap_slope_with_log_volume_eV": -0.7, "hydrostatic_bulk_modulus_GPa": 182}, "ground_state": {"method": "r²SCAN", "program": "dft", "energy_above_hull_meV_per_atom": 40, "band_gap_eV": 2.44, "magnetic_order": "none"}, "notes_on_the_results": {"notes": ["With 2% less and more volume (steps of 0.02 in ln V), and the shape and atoms relaxed, the pressure changes by +3.88 and −3.40 GPa, which is a bulk modulus of 182 GPa. Each 1% of volume changes a by 0.26% and c by 0.48%.", "The r²SCAN gap changes by +13 meV when squeezed and by −15 meV when stretched, so dE/d ln V is −0.70 eV and dE/dP is 3.8 meV per GPa.", "The gap stays direct, so the least direct gap has nearly the same slope.", "A slope of under 1 eV in the volume is within the method's error, so even its sign is unsure.", "The remaining notes are on the crystal's structure and ground state.", "The crystal lies 40 meV per atom above another structure of this formula, one from the Materials Project in space group P2_1/c."]}, "run_times": {"this_property": ["r²SCAN relaxation in a fixed cell, 7 runs (6 atoms, 500 k-points): from 6 s (1 step) to 12 s (5 steps) on 4 vCPUs (AMD EPYC), summing to 71 s.", "r²SCAN single point with band energies, 3 runs (6 atoms, bands at 37 k-points): from 5 s (196 k-points) to 5 s (108 k-points) on 4 vCPUs (AMD EPYC), summing to 15 s.", "Together these used 5.7 vCPU-minutes."]}}